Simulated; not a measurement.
{"formula": "Y5Mo2C7", "space_group": "Cmmm", "property": "relaxed structure and formation energy", "method": {"name": "r²SCAN", "program": "dft", "known_error": "On alloys and other crystals with few anions or none in our tests, it missed measured formation enthalpies by 0.05 eV per atom and volumes by 1.5% on average. Its competing phases and elements may have used any of our builds. Put on one zero, their energies agreed within 0.13 meV per atom in nine of ten, but about one magnetic run in fifty ended in another state."}, "notes": ["A learned potential took the relaxation's first steps, and DFT finished it. No distortion of lower symmetry was looked for, except any that an order of spins or orbitals brings, so the crystal may be unstable against one.", "The hull is built from a list of measured and predicted phases of these elements, in the same method. Most of those were relaxed by a learned potential and then loosely by DFT, which in a few left the potential's cell as it was.", "In our tests the cohesive energies of 22 transition metals missed by 0.4 eV per atom on average, and a compound carries its elements' errors in proportion.", "The states at the Fermi level are averaged over about 0.1 eV.", "A label such as Y1 counts that element's sites, in the structure's order.", "The formation energy is relative to hcp Y (ferromagnetic in r²SCAN, unlike the real metal; the moments lower that metal by about 40 meV per Y atom), bcc Mo and graphite.", "Our list of phases has no other structure of this formula, so none was compared."], "values": {"formation_energy_eV_per_atom": -0.471, "energy_above_hull_meV_per_atom": 0, "cohesive_energy_eV_per_atom": 6.55, "band_gap_eV": 0.0, "states_at_fermi_level_per_eV_per_atom": 0.24, "unenhanced_sommerfeld_coefficient_mJ_per_K2_per_mol_of_atoms": 0.57, "density_g_per_cm3": 5.85, "volume_Å3_per_atom": 14.61, "magnetic_order": "none", "dimensions_of_bonding": 3, "is_polar": false, "nearest_neighbours_Å": {"C–C": 1.35, "Mo–C": 2.09, "Y–C": 2.4}, "neighbours": {"Y1": "6 C (4 at 2.52 and 2 at 2.69 Å), 2 Mo at 3.14 Å and 10 Y (2 at 3.43 and 8 at 3.51 Å) [YC₆ octahedron, angles 86 to 94°]", "Y2": "5 C (1 at 2.40, 2 at 2.50 and 2 at 2.59 Å), 4 Mo (2 at 3.19 and 2 at 3.33 Å) and 6 Y at 3.27 to 3.65 Å [2 more C at 3.05 Å]", "Mo": "4 C (2 at 2.09 and 2 at 2.15 Å) and 9 Y (1 at 3.14, 4 at 3.19 and 4 at 3.33 Å)", "C1": "2 C at 1.35 Å (180° apart)", "C2": "2 Mo at 2.09 Å (180° apart) and 4 Y at 2.50 Å", "C3": "1 C at 1.35 Å and 5 Y (4 at 2.59 and 1 at 2.69 Å)", "C4": "2 Mo at 2.15 Å (106° apart) and 4 Y (2 at 2.40 and 2 at 2.52 Å)"}, "shortest_distances_of_other_pairs_Å": {"Mo–Mo": 3.43}, "lowest_mixture_of_other_formulas": [{"formula": "Y3C4", "space_group": "P4/mnc", "share_of_atoms": 0.5, "formation_energy_eV_per_atom": -0.475, "structure_is_from": "the Materials Project"}, {"formula": "Y2Mo2C3", "space_group": "C2/m", "share_of_atoms": 0.5, "formation_energy_eV_per_atom": -0.446, "structure_is_by_analogy": true}], "energy_above_that_mixture_meV_per_atom": -10}, "structure": {"cell": {"a": 8.064, "b": 14.784, "c": 3.431}, "sites": [["Y", "2a", 0, 0, 0], ["Y", "8q", 0.2031, 0.3707, 0.5], ["Mo", "4i", 0, 0.2123, 0], ["C", "2b", 0.5, 0, 0], ["C", "4e", 0.25, 0.25, 0], ["C", "4g", 0.3331, 0, 0], ["C", "4j", 0, 0.125, 0.5]], "relaxed_in": "r²SCAN", "before_relaxation": {"source": "a guess, made by putting other elements into another crystal's structure, and relaxing or resizing it with learned potentials", "space_group": "Cmmm", "cell": {"a": 8.111, "b": 14.688, "c": 3.466}, "sites": [["Y", "2a", 0, 0, 0], ["Y", "8q", 0.2052, 0.3691, 0.5], ["Mo", "4i", 0, 0.2107, 0], ["C", "2b", 0.5, 0, 0], ["C", "4e", 0.25, 0.25, 0], ["C", "4g", 0.3335, 0, 0], ["C", "4j", 0, 0.127, 0.5]]}}, "notes_on_the_results": {"notes": ["Through its 6 C, Y1 shares edges with 10 Y and 2 Mo, and corners with 4 Mo. Through its 5 C, Y2 shares edges with 6 Y and 2 Mo, and corners with 5 Y (Y–C–Y 167 to 180°) and 2 Mo. Through its 4 C, Mo shares edges with 5 Y, and corners with 6 Y and 4 Mo (Mo–C–Mo 106 to 180°).", "The relaxed crystal is itself among the listed phases, one built by analogy with a form of Er₅Re₂C₇.", "No lower state came from starting with parallel or opposed spins."]}, "run_times": {"relaxation_and_ground_state": ["The learned potential PET-MAD, first guess at the structure, which DFT may not use (14 atoms): 16 s on 4 vCPUs (AMD EPYC).", "r²SCAN single point, 8 runs (14 atoms): from 9 s (168 k-points, light settings) to 27 s (168 k-points, spin-polarised, light settings) on 4 vCPUs (AMD EPYC), summing to 2.1 min.", "r²SCAN single point, 5 runs: from 8 s (14 atoms, 432 k-points) to 16 s (28 atoms, 84 k-points, spin-polarised, light settings) on 16 vCPUs (AMD EPYC), summing to 64 s.", "r²SCAN relaxation (14 atoms, 192 k-points, 6 steps): 11 s on 16 vCPUs (AMD EPYC).", "r²SCAN single point with band energies (14 atoms, 216 k-points, bands at 187 k-points): 9 s on 16 vCPUs (AMD EPYC).", "Together these used 32 vCPU-minutes."]}}